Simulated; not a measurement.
{"formula": "TiCoRhSi", "space_group": "F-43m", "property": "magnetic ground state among collinear orders", "method": {"name": "r²SCAN", "program": "dft", "known_error": "On metals of V to Ni other than oxides and halides in our tests, it told rightly whether a magnet has a net moment or is an antiferromagnet in 82 of 96, made strong magnets' net moments 14% too large on average, and gave moments to 13 of 22 that have no magnetic order. Its competing phases and elements may have used any of our builds. Put on one zero, their energies agreed within 0.13 meV per atom in nine of ten, but about one magnetic run in fifty ended in another state."}, "notes": ["The moments are spins alone, and a site's is that within a sphere whose radius is about 0.4 of its atom's shortest bond.", "The polarisation is averaged over about 0.1 eV.", "r²SCAN puts the magnetic metals Cr, Fe and Co too low in energy beside many of their compounds, so one that has been made can seem unstable, most of all where that element is among its competing phases.", "r²SCAN can give a metal moments that are too large, or that the real one lacks, and can choose the wrong order."], "caution": "Some of these results are doubtful; see the notes after them.", "values": {"magnetic_order": "ferromagnetic", "kind_of_order_is_decided_in_this_method": true, "net_moment_μB_per_formula_unit": 2.0, "magnetisation_T": 0.45, "site_moments_μB": {"Ti": 0.09, "Co": 1.59, "Rh": 0.33, "Si": 0.04}, "spin_polarisation_at_fermi_level_percent": 100, "whole_band_gap_of_the_insulating_spin_eV": 1.06, "list_of_orders": [{"order": "parallel spins", "energy_meV_per_magnetic_atom": 0}, {"order": "spins opposed in 1/4 of the Co–Co pairs at 4.18 Å and half at 5.91 Å", "energy_meV_per_magnetic_atom": 20}, {"order": "spins opposed in half of the Co–Co pairs at 4.18 Å and all at 5.91 Å", "energy_meV_per_magnetic_atom": 33}, {"order": "spins opposed in 2/3 of the Co–Co pairs at 4.18 Å and 1/3 at 5.91 Å", "energy_meV_per_magnetic_atom": 39}]}, "structure": {"cell": {"a": 5.906}, "sites": [["Ti", "4a", 0, 0, 0], ["Co", "4c", 0.25, 0.25, 0.25], ["Rh", "4d", 0.75, 0.75, 0.75], ["Si", "4b", 0.5, 0.5, 0.5]], "relaxed_in": "r²SCAN", "starting_structure": "a calculated one from the Open Quantum Materials Database"}, "ground_state": {"method": "r²SCAN", "program": "dft", "energy_above_hull_meV_per_atom": 40}, "notes_on_the_results": {"notes": ["By their coarse meshes of k-points, the list's energies can be several meV off.", "This is the lowest state found from seven collinear starts. The list's distances and energies, per Co, are from rougher runs with fewer k-points, on the structure relaxed from parallel spins. With the two compared states relaxed and with the full k-points, the best other state of short period (spins opposed in half of the pairs at 4.18 Å and all at 5.91 Å) lies 32 meV per Co higher. An order that turns over less often, as with two layers up and two down, or unevenly, as with one spin in four, lies closer to parallel spins, at +19.3 meV per Co with the full k-points, but isn't counted as the best other state. The list leaves out further states, from +45 up.", "It is a half-metal, with its gap in the minority spin."]}}